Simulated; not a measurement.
{"formula": "Cs4YF7", "space_group": "C2/m", "property": "spin–orbit splittings at the band edges", "method": {"name": "r²SCAN with spin–orbit coupling", "program": "dft", "known_error": "In our tests on 11 semiconductors with no atom heavier than tellurium, r²SCAN's split-off energies were typically 5% under the measured ones (in Carrier and Wei, arXiv:cond-mat/0403409), while its gaps are usually too narrow, and its spin splittings have had only one test against measurement (Sakano et al., arXiv:1205.3005)."}, "notes": ["The bands, and so the gap, were made self-consistent with spin–orbit coupling, with no atom moved.", "The crystal has an inversion, which with time reversal keeps every level twofold, so no band's spins are split.", "Coordinates of k are in the reciprocal axes of the conventional cell.", "The remaining notes are on the crystal's structure and ground state.", "The gap of a halide in r²SCAN is typically 25 to 35% too narrow, by our tests."], "structure": {"cell": {"a": 14.769, "b": 4.473, "c": 11.252, "beta": 124.01}, "sites": [["Cs", "4i", 0.2825, 0, 0.6645], ["Cs", "4i", 0.4198, 0, 0.2649], ["Y", "2a", 0, 0, 0], ["F", "2b", 0, 0.5, 0], ["F", "4i", 0.0242, 0, 0.208], ["F", "4i", 0.1747, 0, 0.1088], ["F", "4i", 0.3645, 0, 0.4764]], "relaxed_in": "r²SCAN", "starting_structure": "a calculated one from the Alexandria database"}, "values": {"r²SCAN_gap_without_the_coupling_eV": 5.78, "r²SCAN_gap_with_the_coupling_eV": 5.77, "valence_top_at": "near k = (0, 0.5, 0)", "conduction_bottom_at": "Γ", "valence_spin_splitting_meV": 0, "valence_spin_splitting_coefficient_α_eV_Å": 0, "conduction_spin_splitting_meV": 0, "conduction_spin_splitting_coefficient_α_eV_Å": 0}, "ground_state": {"method": "r²SCAN", "program": "dft", "energy_above_hull_meV_per_atom": 60, "magnetic_order": "none"}, "notes_on_the_results": {"notes": ["Without the coupling, neither edge is a threefold level that lies clear of the other bands, so no split-off energy is given."]}, "run_times": {"this_property": ["r²SCAN+SOC single point with band energies (12 atoms, 30 k-points, with a search for the band edges over many further k-points): 14 s on 16 vCPUs (Intel Xeon)."]}}